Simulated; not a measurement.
{"formula": "La2Rh4Sb3As", "space_group": "P-4m2", "property": "magnetic moments under pressure", "method": {"name": "r²SCAN, from cells of slightly less and more volume with the shape and atoms relaxed, at 0 K", "program": "dft", "known_error": "In our tests of r²SCAN on three strongly magnetic metals, the net moment's fall with pressure was within 12% of the measured one in two of them, but three times too small in YFe₂, and in 29 crystals whose d ln m/d ln V was 1 or more, another meta-GGA found no magnetic order in half, and typically differed by a factor of two in the rest."}, "notes": ["The values leave out spin–orbit coupling.", "The remaining notes are on the crystal's structure and ground state.", "The magnetic orders were compared without spin–orbit coupling, which is strong on Rh, and can change which is lowest."], "caution": "The crystal's structure or ground state is in some doubt; see the notes after the results.", "values": {"log_moment_slope_with_log_volume": 2.02, "hydrostatic_bulk_modulus_GPa": 126}, "structure": {"cell": {"a": 4.523, "c": 10.303}, "sites": [["La", "2g", 0, 0.5, 0.2572], ["Rh", "1a", 0, 0, 0], ["Rh", "1b", 0.5, 0.5, 0], ["Rh", "2g", 0, 0.5, 0.6132], ["Sb", "1c", 0.5, 0.5, 0.5], ["Sb", "2g", 0, 0.5, 0.8657], ["As", "1d", 0, 0, 0.5]], "relaxed_in": "r²SCAN", "starting_structure": "a calculated one from the Alexandria database"}, "ground_state": {"method": "r²SCAN", "program": "dft", "energy_above_hull_meV_per_atom": 25, "magnetic_order": "antiferromagnetic", "kind_of_order_is_decided_in_this_method": false}, "notes_on_the_results": {"notes": ["With 2% less and more volume (steps of 0.02 in ln V), and the shape and atoms relaxed, in the same magnetic order, the pressure changes by +2.63 and −2.39 GPa, which is a bulk modulus of 126 GPa. Each 1% of volume changes a by 0.37% and c by 0.26%.", "The integral of the spin density's size, which is 0.09 μB per atom, changes by −4.05% when squeezed and by +4.05% when stretched, so d ln m/d ln V is 2.02.", "The remaining notes are on the crystal's structure and ground state.", "The magnetic order is undecided, since the lowest states are too close to rank with confidence. DFT often gives a metal weak moments that the real one lacks, so this one's may not be real."]}, "run_times": {"this_property": ["r²SCAN relaxation in a fixed cell, 5 runs (20 atoms, 256 k-points, spin-polarised): from 40 s (1 step) to 1.7 min (4 steps) on 16 vCPUs (AMD EPYC), summing to 6.4 min."]}}